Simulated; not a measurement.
{"formula": "Ra3Fe3TaSi2O14", "space_group": "P321", "property": "relaxed structure and formation energy", "method": {"name": "r²SCAN+U (U = 2.5 eV on Fe)", "program": "dft", "known_error": "On oxides and halides with a U in our tests, it missed measured formation enthalpies by 0.03 eV per atom and volumes by 1% on average."}, "notes": ["DFT took every step of the relaxation. No distortion of lower symmetry was looked for, except any that an order of spins or orbitals brings, so the crystal may be unstable against one.", "The values with spin–orbit coupling rest on a further run, with no atom moved and the spins started along c. All the others leave it out.", "The hull is built from a list of measured and predicted phases of these elements, in the same method. Most of those were relaxed by a learned potential and then loosely by DFT, which in a few left the potential's cell as it was.", "The energies of the metals with a U, and of O₂, F₂ and Cl₂, each have a shift that is fitted to measured formation enthalpies.", "A label such as O1 counts that element's sites, in the structure's order.", "Our list of phases has no other structure of this formula, so none was compared.", "Nearly all the compounds of Ra from which the hull is built are copies of like elements' compounds, so a missing competing phase is likelier than usual.", "Radium has no stable isotope, so this crystal is radioactive.", "In our tests on oxides, the gap in r²SCAN with a U missed measured ones by 0.5 eV on average, and was about as often too wide as too narrow.", "r²SCAN+U can choose the wrong magnetic order, or give one to a crystal that really has none."], "caution": "Some of these results are doubtful; see the notes after them.", "values": {"formation_energy_eV_per_atom": -2.774, "energy_above_hull_meV_per_atom": 0, "band_gap_eV": 2.97, "gap_is_direct": false, "least_direct_gap_eV": 3.12, "density_g_per_cm3": 6.23, "volume_Å3_per_atom": 15.14, "magnetic_order": "ferrimagnetic", "kind_of_order_is_decided_in_this_method": false, "net_moment_μB_per_formula_unit": 5.0, "formation_energy_with_spin_orbit_eV_per_atom": -2.773, "band_gap_with_spin_orbit_eV": 2.96, "dimensions_of_bonding": 3, "is_polar": false, "nearest_neighbours_Å": {"Si–O": 1.6, "Fe–O": 1.87, "Ta–O": 1.99, "Ra–O": 2.77}, "neighbours": {"Ra": "8 O at 2.77 to 3.09 Å", "Fe": "4 O (2 at 1.87 and 2 at 1.92 Å) [FeO₄ tetrahedron, angles 105 to 128°]", "Ta": "6 O at 1.99 Å [TaO₆ octahedron]", "Si": "4 O (1 at 1.60 and 3 at 1.65 Å) [SiO₄ tetrahedron, angles 106 to 113°]", "O1": "1 Si at 1.60 Å and 3 Ra at 2.82 Å", "O2": "1 Fe at 1.87 Å, 1 Ta at 1.99 Å (Fe–O–Ta 127°) and 1 Ra at 2.77 Å", "O3": "1 Si at 1.65 Å, 1 Fe at 1.92 Å (Si–O–Fe 135°) and 2 Ra at 2.84 and 3.09 Å"}, "shortest_distances_of_other_pairs_Å": {"Fe–Si": 3.3, "Fe–Ta": 3.45, "Ra–Si": 3.64, "Ra–Ta": 3.77, "Ra–Fe": 3.8, "Fe–Fe": 3.83}, "lowest_mixture_of_other_formulas": [{"formula": "RaSiO3", "space_group": "P2_12_12_1", "share_of_atoms": 0.435, "formation_energy_eV_per_atom": -3.259, "structure_is_by_analogy": true}, {"formula": "RaFe4O7", "space_group": "P6_3/m", "share_of_atoms": 0.261, "formation_energy_eV_per_atom": -1.963, "structure_is_by_analogy": true}, {"formula": "RaTa2O6", "space_group": "Pbam", "share_of_atoms": 0.196, "formation_energy_eV_per_atom": -3.343, "structure_is_by_analogy": true}, {"formula": "Fe2O3", "space_group": "R-3c", "share_of_atoms": 0.109, "formation_energy_eV_per_atom": -1.703, "structure_is_from": "the Materials Project"}], "energy_above_that_mixture_meV_per_atom": -6}, "structure": {"cell": {"a": 8.709, "c": 5.3}, "sites": [["Ra", "3e", 0.4324, 0, 0], ["Fe", "3f", 0.7458, 0, 0.5], ["Ta", "1a", 0, 0, 0], ["Si", "2d", "1/3", "2/3", 0.5152], ["O", "2d", "1/3", "2/3", 0.214], ["O", "6g", 0.1077, 0.2131, 0.2214], ["O", "6g", 0.1803, 0.704, 0.6353]], "relaxed_in": "r²SCAN+U (U = 2.5 eV on Fe)", "before_relaxation": {"source": "a guess, made by putting other elements into another crystal's structure, with its cell estimated from like compounds, by learned potentials and a fit to DFT's volumes", "space_group": "P321", "cell": {"a": 8.597, "c": 5.446}, "sites": [["Ra", "3e", 0.4337, 0, 0], ["Fe", "3f", 0.7475, 0, 0.5], ["Ta", "1a", 0, 0, 0], ["Si", "2d", "1/3", "2/3", 0.522], ["O", "2d", "1/3", "2/3", 0.2174], ["O", "6g", 0.1032, 0.2168, 0.2232], ["O", "6g", 0.1752, 0.6993, 0.6463]]}}, "notes_on_the_results": {"notes": ["Through its 8 O, Ra shares edges with 4 Ra, 1 Ta and 2 Si, and corners with 6 Fe and 2 Si. Through its 4 O, Fe shares corners with 6 Ra, 2 Ta and 2 Si. Through its 6 O, Ta shares edges with 3 Ra, and corners with 6 Fe. Through its 4 O, Si shares edges with 3 Ra, and corners with 3 Ra and 3 Fe.", "The formation energy is relative to bcc Ra, Fe's fitted energy, bcc Ta, diamond Si and O₂'s fitted energy.", "The relaxed crystal is itself among the listed phases, one built by analogy with a form of Ba₃Fe₃TaSi₂O₁₄.", "The magnetic order is undecided, since most of the net moment is that of Fe spins, alone or in chains or layers, on which the other spins' couplings largely cancel, and no order was obtained that differs only in that these alternate.", "A non-collinear magnetic order, of which none was calculated, is likely to be lower.", "Occupations of the d shells' natural orbitals, out of 1 for each spin, with U = 2.5 eV on Fe: Fe, majority 1.00 × 2, 0.99 × 3 and minority 0.23, 0.21, 0.17, 0.12, 0.11.", "The band gap runs from the top of the valence bands at L in the majority spin to the bottom of the conduction bands at M in the other. The least direct gap within one spin lies at a point near k = (0.11, 0.06, 0.09). Here k is in the reciprocal axes of the conventional cell."]}, "run_times": {"relaxation_and_ground_state": ["r²SCAN+U single point, 5 runs (23 atoms): from 47 s (36 k-points, light settings) to 2.0 min (60 k-points, spin-polarised, light settings) on 4 vCPUs (Intel Xeon), summing to 7.8 min.", "r²SCAN+U single point, 11 runs (spin-polarised): from 35 s (23 atoms, 36 k-points, light settings) to 3.9 min (46 atoms, 30 k-points, light settings) on 16 vCPUs (Intel Xeon), summing to 18 min.", "r²SCAN+U relaxation (23 atoms, 36 k-points, spin-polarised, 8 steps): 2.9 min on 16 vCPUs (Intel Xeon).", "r²SCAN+U single point with band energies, 4 runs (23 atoms, spin-polarised): from 65 s (36 k-points, bands at 16 k-points) to 3.9 min (144 k-points, bands at 76 k-points) on 16 vCPUs (Intel Xeon), summing to 9.2 min.", "r²SCAN+U+SOC single point with band energies (23 atoms, 36 k-points, bands at 16 k-points): 5.0 min on 16 vCPUs (Intel Xeon).", "Together these used 9.7 vCPU-hours."]}}